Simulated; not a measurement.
{"subject": "A step of wet etching: the Si–O bond of Si(CH₂CH₂CF₃)(OH)₂–OSiH₃, attacked in water by water, helped by H₃PO₄, with 3 further water molecules", "context": "The cluster is a free molecule that stands for one site of a low-k film or a silane's monolayer, with no lattice to hold it. The etchant is met in hot phosphoric acid. Clusters and etchants are crossed systematically, so this needn't be a workable etch, and one step's rate isn't a film's etch rate.", "cluster_smiles": "O[Si:1](O)(CCC(F)(F)F)[O:2][SiH3]", "etchant_smiles": "[OH2:3].OP(O)(O)=O", "numbered_atoms": "1 is the centre, 2 leaves it, and 3 or an atom like it attacks. Protons on N, O, S and halogens are free to move, so the names are of the starting forms.", "total_charge": 0, "method": {"search": "A learned potential (OrbMol-v2), with a correction for the solvent that we fitted to DFT, searched at random for the complexes, intermediates and saddles, with protons passing directly or by way of the other molecules. It kept only paths on which the named etchant breaks the named bond, though a water may bind the centre too, and which leave the cluster's other bonds whole. So an attack by another of the molecules, on another bond or on a capping group may be faster. Most of that search ran on a quicker network that we taught to copy the potential, which then refined the lowest. All structures are closed shells, so no path by way of radicals, or of the solid's own electrons and holes, was searched.", "structures_and_vibrations": "B3LYP-D4 in PySCF, in a C-PCM continuum of water with SMD's radii (but at least 2 Å for metals), then converged the lowest candidates, followed each saddle downhill to both its ends by relaxations in short steps, and gave the vibrations, by differences of its forces. Its basis is def2-SVP on H to F, and def2-TZVP on heavier atoms without the main groups' f functions, with diffuse functions on N, chalcogens and halogens. Every structure, vibration and energy here is from DFT or beyond. ", "energies": "Final energies are single points by PySCF, in the def2-TZVPD basis with density fitting, in SMD's continuum of water at 25 °C, with SMD18's radii for Br and I and at least 2 Å for each metal. Elements past Kr have def2's scalar-relativistic core potentials, and there is no other relativity, no spin–orbit coupling and no counterpoise correction. The second continuum is C-PCM, with 1.2 times the van der Waals radii (1.32 Å for H, and at least 2.4 Å for metals) and no surface tensions. The values in a vacuum are on the same structures. There most ions with two or more negative charges don't bind their last electrons, which only the basis holds in. CCSD(T) is a composite estimate of its basis limit in a vacuum, with ωB97M-V's solvation energy added: Hartree–Fock in quadruple zeta, MP2's correlation extrapolated from triple and quadruple zeta (both by PySCF), and Psi4's DLPNO-CCSD(T) less its local MP2 in triple zeta, with its normal cut-offs, but for a tight one on pairs and looser ones on triples. The bases are jun-cc-pV(n+d)Z for H, B to F and Al to Cl, cc-pwCVnZ for the d block, and aug-cc-pwCVnZ less its highest diffuse shell for the heavier p block, with core potentials from Cu on. The d block's outer cores and the heavier p block's d shells are correlated, and other cores are frozen. On 14 small reactions of ours, the local approximation was 0.014 eV (0.6% of their mean size) from canonical CCSD(T) on average, and at most 0.04 eV (3%), and bound every complex a little too weakly.", "charges_and_bond_orders": "Charges, Wiberg's bond orders (both in intrinsic atomic orbitals) and frontier levels are ωB97M-V's in SMD. Atoms are numbered by their lines in that point's own structure, and angles are in degrees.", "free_energies": "A free energy adds to each method's energy the zero-point and thermal terms of a rigid rotor and harmonic oscillator, with Grimme's free-rotor entropy for soft modes, at 1 mol/L. Each state is the lowest arrangement that was found for it, with no symmetry number or entropy of conformers, so values are for one bond. Changes of conformer and of hydrogen bonds, the moves of protons away from an intermediate's centre or within the reactants' and products' complexes, and a metal's uptake of water are all taken to be fast.", "barriers_and_rates": "The barrier is the largest rise in free energy along the path, from the separate reactants, their complex, or any intermediate that is reached before that rise's top. B3LYP-D4, with estimated thermal terms, judges which minima off the path are so reached. But where such a minimum seemed deep enough to raise the barrier, and its way in lay within about 30 kJ/mol of that top, ωB97M-V at 25 °C settles it for all methods. Every method's barrier is along the path that is lowest by ωB97M-V, which needn't be its own lowest. Rates are Eyring's, with no tunnelling or recrossing. The continuum is that of pure water at 25 °C at every temperature, which is a rough stand-in for a hot or concentrated bath, and its own entropy is counted in the energy. Bringing molecules together costs a gas's entropy here, so a barrier from the separate reactants probably grows too fast with temperature, by roughly 15 kJ/mol in 100 K, and these rates give no reliable activation energy."}, "known_errors": "These calculations missed their check against measurements, in every method. On 31 measured rates of molecules in water, ωB97M-V's barriers are 13 kJ/mol (17%) off on average, which is over a hundredfold in rate. It orders 49 of 53 clearly different pairs of molecules' rates rightly, but its differences are about as far off as the measured ones are large. Against 19 etch rates of Si, Ge and their compounds, each taken as one site's barrier, it's 27 kJ/mol (30%) off, and orders only 16 of 21 clear pairs rightly, so it doesn't predict selectivities. Its 22 activation energies are 30 kJ/mol (51%) too low on average. No molecule tested an oxidation, fluoride's attack on Si, or any bond of Si or Ge but Si–O, and nothing tested HfO₂, ZrO₂, a low-k film or any III–V compound but AlN. For Si–O bonds, ωB97M-V's barriers are 13 kJ/mol (19%) too high on average for four methylsiloxanes with H₃O⁺ and OH⁻, but 30 (30%) too low against six etch rates of silica. Water's own path also runs in such a bath, so a barrier above water's doesn't mean that this etchant slows the step. In our own tests, three new searches in place of the one, with an earlier and less thorough way of following them up, moved 102 barriers by 4 kJ/mol (6%) on average, 13 of them by over 10, and by at most 26. Converging and vibrating the structures again in a triple-zeta basis on every atom moved 21 smaller cases' barriers by 1.2 kJ/mol (1.4%) on average, and by at most 4. The forces leave out the grid's response. Adding it, on a finer grid, moved 34 structures' free energies by 0.3 kJ/mol on average (0.4% of a typical barrier), and by at most 3.", "separate_reactants": {"about": "The zero of every level is the cluster alone at 1 mol/L, and the etchant together with its waters at 1 mol/L, each in the continuum.", "cluster": {"centre": "Si2", "centre's_charge": 1.87, "centre's_neighbours": [{"atoms": "Si2–O10", "group": "O(Si), which leaves", "length_ang": 1.628, "bond_order": 0.73, "charge": -1.02, "hydrogen_bonds_accepted": 0}, {"atoms": "Si2–O1", "group": "OH", "length_ang": 1.647, "bond_order": 0.75, "charge": -0.91, "hydrogen_bonds_accepted": 0, "angle_from_the_leaving_atom": 105}, {"atoms": "Si2–O3", "group": "OH", "length_ang": 1.644, "bond_order": 0.76, "charge": -0.91, "hydrogen_bonds_accepted": 0, "angle_from_the_leaving_atom": 109}, {"atoms": "Si2–C4", "group": "CH₂(C)", "length_ang": 1.853, "bond_order": 0.76, "charge": -0.75, "angle_from_the_leaving_atom": 112}], "highest_filled_eV": -10.877, "lowest_empty_eV": 0.72, "imaginary_modes_counted_as_real_per_cm": ["7i"]}, "etchant_with_its_waters": {"molecules": "H₃PO₄ + 4 H₂O", "highest_filled_eV": -11.133}}, "mechanism": "associative: the centre takes a new group, and the bond breaks afterwards", "lowest_path_found": [{"point": "the reactants' complex", "molecules": "Si₂C₃H₉O₃F₃ + H₃PO₄ + 4 H₂O", "free_energy_at_25_C_kJ_per_mol": {"ωB97M-V": 34.3, "PBE0-D3(BJ)": 28.1, "r²SCAN-D4": 26.8, "LC-ωPBE-D3(BJ)": 34.3, "ωB97M-V in C-PCM": 34.7}, "energy_without_thermal_terms_by_ωB97M-V_kJ_per_mol": -36.8, "centre": "Si2", "centre's_charge": 1.83, "centre's_neighbours": [{"atoms": "Si2–O10", "group": "O(Si), which leaves", "length_ang": 1.621, "bond_order": 0.75, "charge": -1.01, "hydrogen_bonds_accepted": 0}, {"atoms": "Si2–O1", "group": "OH", "length_ang": 1.65, "bond_order": 0.73, "charge": -0.89, "hydrogen_bonds_accepted": 1, "angle_from_the_leaving_atom": 110}, {"atoms": "Si2–O3", "group": "OH", "length_ang": 1.654, "bond_order": 0.72, "charge": -0.88, "hydrogen_bonds_accepted": 1, "angle_from_the_leaving_atom": 107}, {"atoms": "Si2–C4", "group": "CH₂(C)", "length_ang": 1.854, "bond_order": 0.79, "charge": -0.74, "angle_from_the_leaving_atom": 114}], "imaginary_modes_counted_as_real_per_cm": ["32i"]}, {"point": "saddle 1", "what": "Between the two ends of its descents, Si2–O20 forms.", "unstable_mode_per_cm": "122i", "that_mode_mostly_changes": ["Si2–O20"], "free_energy_at_25_C_kJ_per_mol": {"ωB97M-V": 73.3, "PBE0-D3(BJ)": 79.3, "r²SCAN-D4": 75.7, "LC-ωPBE-D3(BJ)": 75.4, "ωB97M-V in C-PCM": 75.2}, "energy_without_thermal_terms_by_ωB97M-V_kJ_per_mol": 7.6, "note": "By ωB97M-V, with the thermal terms, it lies under a neighbouring minimum, and so is no barrier from that side.", "centre": "Si2", "centre's_charge": 1.78, "centre's_neighbours": [{"atoms": "Si2–O10", "group": "O(Si), which leaves", "length_ang": 1.709, "bond_order": 0.61, "charge": -1.0, "hydrogen_bonds_accepted": 1}, {"atoms": "Si2–O1", "group": "OH", "length_ang": 1.671, "bond_order": 0.7, "charge": -0.85, "hydrogen_bonds_accepted": 1, "angle_from_the_leaving_atom": 95}, {"atoms": "Si2–O3", "group": "OH", "length_ang": 1.654, "bond_order": 0.75, "charge": -0.9, "hydrogen_bonds_accepted": 0, "angle_from_the_leaving_atom": 97}, {"atoms": "Si2–C4", "group": "CH₂(C)", "length_ang": 1.863, "bond_order": 0.77, "charge": -0.72, "angle_from_the_leaving_atom": 104}, {"atoms": "Si2–O20", "group": "OH₂", "length_ang": 2.311, "bond_order": 0.21, "charge": -0.76, "hydrogen_bonds_accepted": 0, "angle_from_the_leaving_atom": 170}], "other_imaginary_modes_counted_as_real_per_cm": ["13i"]}, {"point": "intermediate 1", "what": "an adduct", "molecules": "Si₂C₃H₁₁O₄F₃ + H₃PO₄ + 3 H₂O", "free_energy_at_25_C_kJ_per_mol": {"ωB97M-V": 76.6, "PBE0-D3(BJ)": 77.0, "r²SCAN-D4": 74.1, "LC-ωPBE-D3(BJ)": 75.5, "ωB97M-V in C-PCM": 77.1}, "energy_without_thermal_terms_by_ωB97M-V_kJ_per_mol": 3.2, "centre": "Si2", "centre's_charge": 1.77, "centre's_neighbours": [{"atoms": "Si2–O10", "group": "O(Si), which leaves", "length_ang": 1.765, "bond_order": 0.55, "charge": -0.99, "hydrogen_bonds_accepted": 1}, {"atoms": "Si2–O1", "group": "OH", "length_ang": 1.69, "bond_order": 0.68, "charge": -0.84, "hydrogen_bonds_accepted": 1, "angle_from_the_leaving_atom": 90}, {"atoms": "Si2–O3", "group": "OH", "length_ang": 1.676, "bond_order": 0.72, "charge": -0.87, "hydrogen_bonds_accepted": 1, "angle_from_the_leaving_atom": 93}, {"atoms": "Si2–C4", "group": "CH₂(C)", "length_ang": 1.878, "bond_order": 0.76, "charge": -0.71, "angle_from_the_leaving_atom": 99}, {"atoms": "Si2–O20", "group": "OH₂", "length_ang": 1.963, "bond_order": 0.37, "charge": -0.72, "hydrogen_bonds_accepted": 0, "angle_from_the_leaving_atom": 173}]}, {"point": "saddle 2", "what": "Between the two ends of its descents, H39 moves from O20 to O18.", "unstable_mode_per_cm": "422i", "that_mode_mostly_changes": ["O20–H39", "O18–H39"], "free_energy_at_25_C_kJ_per_mol": {"ωB97M-V": 91.0, "PBE0-D3(BJ)": 85.0, "r²SCAN-D4": 76.5, "LC-ωPBE-D3(BJ)": 87.7, "ωB97M-V in C-PCM": 91.7}, "energy_without_thermal_terms_by_ωB97M-V_kJ_per_mol": 12.5, "note": "By ωB97M-V, with the thermal terms, it lies under a neighbouring minimum, and so is no barrier from that side.", "centre": "Si2", "centre's_charge": 1.76, "centre's_neighbours": [{"atoms": "Si2–O10", "group": "O(Si), which leaves", "length_ang": 1.805, "bond_order": 0.51, "charge": -0.99, "hydrogen_bonds_accepted": 1}, {"atoms": "Si2–O1", "group": "OH", "length_ang": 1.703, "bond_order": 0.66, "charge": -0.83, "hydrogen_bonds_accepted": 1, "angle_from_the_leaving_atom": 87}, {"atoms": "Si2–O3", "group": "OH", "length_ang": 1.69, "bond_order": 0.7, "charge": -0.87, "hydrogen_bonds_accepted": 1, "angle_from_the_leaving_atom": 89}, {"atoms": "Si2–C4", "group": "CH₂(C)", "length_ang": 1.883, "bond_order": 0.74, "charge": -0.72, "angle_from_the_leaving_atom": 98}, {"atoms": "Si2–O20", "group": "OH", "length_ang": 1.846, "bond_order": 0.47, "charge": -0.81, "hydrogen_bonds_accepted": 1, "angle_from_the_leaving_atom": 169}], "other_changing_bonds": [{"atoms": "O18–H39", "length_ang": 1.148, "bond_order": 0.48}, {"atoms": "O20–H39", "length_ang": 1.285, "bond_order": 0.36}]}, {"point": "intermediate 2", "what": "an adduct", "molecules": "Si₂C₃H₁₀O₄F₃⁻ + H₃PO₄ + H₃O⁺ + 2 H₂O", "free_energy_at_25_C_kJ_per_mol": {"ωB97M-V": 97.8, "PBE0-D3(BJ)": 91.3, "r²SCAN-D4": 82.9, "LC-ωPBE-D3(BJ)": 94.7, "ωB97M-V in C-PCM": 99.2}, "energy_without_thermal_terms_by_ωB97M-V_kJ_per_mol": 13.0, "centre": "Si2", "centre's_charge": 1.76, "centre's_neighbours": [{"atoms": "Si2–O10", "group": "O(Si), which leaves", "length_ang": 1.826, "bond_order": 0.49, "charge": -0.99, "hydrogen_bonds_accepted": 1}, {"atoms": "Si2–O1", "group": "OH", "length_ang": 1.71, "bond_order": 0.65, "charge": -0.83, "hydrogen_bonds_accepted": 1, "angle_from_the_leaving_atom": 86}, {"atoms": "Si2–O3", "group": "OH", "length_ang": 1.695, "bond_order": 0.69, "charge": -0.87, "hydrogen_bonds_accepted": 1, "angle_from_the_leaving_atom": 88}, {"atoms": "Si2–C4", "group": "CH₂(C)", "length_ang": 1.885, "bond_order": 0.74, "charge": -0.72, "angle_from_the_leaving_atom": 97}, {"atoms": "Si2–O20", "group": "OH", "length_ang": 1.809, "bond_order": 0.52, "charge": -0.85, "hydrogen_bonds_accepted": 1, "angle_from_the_leaving_atom": 168}]}, {"point": "saddle 3", "what": "Between the two ends of its descents, Si2–O10 breaks and H33 moves from O15 to O10.", "unstable_mode_per_cm": "683i", "that_mode_mostly_changes": ["O10–H33", "O15–H33"], "free_energy_at_25_C_kJ_per_mol": {"ωB97M-V": 99.0, "PBE0-D3(BJ)": 90.5, "r²SCAN-D4": 81.4, "LC-ωPBE-D3(BJ)": 94.3, "ωB97M-V in C-PCM": 103.9}, "energy_without_thermal_terms_by_ωB97M-V_kJ_per_mol": 20.4, "centre": "Si2", "centre's_charge": 1.77, "centre's_neighbours": [{"atoms": "Si2–O10", "group": "O(Si), which leaves", "length_ang": 1.937, "bond_order": 0.4, "charge": -0.92, "hydrogen_bonds_accepted": 1}, {"atoms": "Si2–O1", "group": "OH", "length_ang": 1.696, "bond_order": 0.67, "charge": -0.84, "hydrogen_bonds_accepted": 1, "angle_from_the_leaving_atom": 84}, {"atoms": "Si2–O3", "group": "OH", "length_ang": 1.684, "bond_order": 0.7, "charge": -0.87, "hydrogen_bonds_accepted": 1, "angle_from_the_leaving_atom": 86}, {"atoms": "Si2–C4", "group": "CH₂(C)", "length_ang": 1.878, "bond_order": 0.75, "charge": -0.72, "angle_from_the_leaving_atom": 94}, {"atoms": "Si2–O20", "group": "OH", "length_ang": 1.772, "bond_order": 0.56, "charge": -0.87, "hydrogen_bonds_accepted": 1, "angle_from_the_leaving_atom": 168}], "other_changing_bonds": [{"atoms": "O10–H33", "length_ang": 1.217, "bond_order": 0.4}, {"atoms": "O15–H33", "length_ang": 1.198, "bond_order": 0.43}]}, {"point": "the products' complex", "molecules": "SiC₃H₇O₃F₃ + H₂PO₄⁻ + SiH₄O + H₃O⁺ + 2 H₂O", "free_energy_at_25_C_kJ_per_mol": {"ωB97M-V": 51.5, "PBE0-D3(BJ)": 39.9, "r²SCAN-D4": 37.6, "LC-ωPBE-D3(BJ)": 51.0, "ωB97M-V in C-PCM": 58.4}, "energy_without_thermal_terms_by_ωB97M-V_kJ_per_mol": -25.4, "centre": "Si2", "centre's_charge": 1.83, "centre's_neighbours": [{"atoms": "Si2–O10", "group": "OH(Si), which leaves", "length_ang": 3.8, "bond_order": 0, "charge": -0.9, "hydrogen_bonds_accepted": 1}, {"atoms": "Si2–O1", "group": "OH", "length_ang": 1.655, "bond_order": 0.72, "charge": -0.89, "hydrogen_bonds_accepted": 1}, {"atoms": "Si2–O3", "group": "OH", "length_ang": 1.658, "bond_order": 0.71, "charge": -0.88, "hydrogen_bonds_accepted": 1}, {"atoms": "Si2–C4", "group": "CH₂(C)", "length_ang": 1.851, "bond_order": 0.79, "charge": -0.74}, {"atoms": "Si2–O20", "group": "OH", "length_ang": 1.636, "bond_order": 0.8, "charge": -0.92, "hydrogen_bonds_accepted": 0}]}], "barrier": {"at_25_C_kJ_per_mol": {"ωB97M-V": 99.0, "PBE0-D3(BJ)": 91.3, "r²SCAN-D4": 82.9, "LC-ωPBE-D3(BJ)": 94.7, "ωB97M-V in C-PCM": 103.9}, "range_over_the_methods_kJ_per_mol": 21.0, "that_range_as_percent_of_ωB97M-V's_barrier": 21, "by_ωB97M-V_it_runs": "from the separate reactants to saddle 3", "its_parts_by_ωB97M-V_kJ_per_mol": {"energy_in_a_vacuum": -38.1, "the_continuum": 58.6, "zero_point_energy": 8.7, "thermal_enthalpy": -8.4, "minus_T_times_entropy": 78.3}, "the_same_rise_by_the_structures'_B3LYP-D4_kJ_per_mol": 99.6}, "rates": [{"celsius": 25, "barrier_by_ωB97M-V_kJ_per_mol": 99.0, "log10_of_the_rate_per_second_with_1_mol_per_L_of_etchant": {"ωB97M-V": -4.6, "PBE0-D3(BJ)": -3.2, "r²SCAN-D4": -1.7, "LC-ωPBE-D3(BJ)": -3.8, "ωB97M-V in C-PCM": -5.4}, "log10_of_the_dilute_rate_constant_from_the_separate_reactants_by_ωB97M-V_L_per_mol_s": -4.6}, {"celsius": 80, "barrier_by_ωB97M-V_kJ_per_mol": 113.2, "log10_of_the_rate_per_second_with_1_mol_per_L_of_etchant": {"ωB97M-V": -3.9, "PBE0-D3(BJ)": -2.7, "r²SCAN-D4": -1.4, "LC-ωPBE-D3(BJ)": -3.2, "ωB97M-V in C-PCM": -4.6}}, {"celsius": 160, "barrier_by_ωB97M-V_kJ_per_mol": 134.0, "log10_of_the_rate_per_second_with_1_mol_per_L_of_etchant": {"ωB97M-V": -3.2, "PBE0-D3(BJ)": -2.2, "r²SCAN-D4": -1.1, "LC-ωPBE-D3(BJ)": -2.6, "ωB97M-V in C-PCM": -3.8}}], "another_path": {"mechanism": "associative: the centre takes a new group, and the bond breaks afterwards", "points": ["the reactants' complex", "saddle 1", "intermediate 1", {"point": "saddle 4", "what": "Between the two ends of its descents, Si2–O10 breaks, H33 moves from O15 to O10, H36 moves from O18 to O19 and H39 moves from O20 to O18.", "unstable_mode_per_cm": "675i", "that_mode_mostly_changes": ["O10–H33", "O15–H33"], "free_energy_at_25_C_kJ_per_mol": {"ωB97M-V": 103.7, "PBE0-D3(BJ)": 96.8, "r²SCAN-D4": 88.2, "LC-ωPBE-D3(BJ)": 99.7, "ωB97M-V in C-PCM": 110.1}, "energy_without_thermal_terms_by_ωB97M-V_kJ_per_mol": 30.4, "centre": "Si2", "centre's_charge": 1.77, "centre's_neighbours": [{"atoms": "Si2–O10", "group": "O(Si), which leaves", "length_ang": 1.964, "bond_order": 0.38, "charge": -0.92, "hydrogen_bonds_accepted": 1}, {"atoms": "Si2–O1", "group": "OH", "length_ang": 1.681, "bond_order": 0.7, "charge": -0.85, "hydrogen_bonds_accepted": 1, "angle_from_the_leaving_atom": 84}, {"atoms": "Si2–O3", "group": "OH", "length_ang": 1.684, "bond_order": 0.7, "charge": -0.88, "hydrogen_bonds_accepted": 1, "angle_from_the_leaving_atom": 86}, {"atoms": "Si2–C4", "group": "CH₂(C)", "length_ang": 1.882, "bond_order": 0.75, "charge": -0.71, "angle_from_the_leaving_atom": 91}, {"atoms": "Si2–O20", "group": "OH", "length_ang": 1.775, "bond_order": 0.55, "charge": -0.85, "hydrogen_bonds_accepted": 1, "angle_from_the_leaving_atom": 172}], "other_changing_bonds": [{"atoms": "O10–H33", "length_ang": 1.213, "bond_order": 0.4}, {"atoms": "O15–H33", "length_ang": 1.199, "bond_order": 0.42}, {"atoms": "O18–H36", "length_ang": 1.04, "bond_order": 0.63}, {"atoms": "O18–H39", "length_ang": 1.058, "bond_order": 0.6}, {"atoms": "O19–H36", "length_ang": 1.512, "bond_order": 0.21}, {"atoms": "O20–H39", "length_ang": 1.452, "bond_order": 0.24}]}, "the products' complex"], "barrier_at_25_C_kJ_per_mol": {"ωB97M-V": 103.7, "PBE0-D3(BJ)": 96.8, "r²SCAN-D4": 88.2, "LC-ωPBE-D3(BJ)": 99.7, "ωB97M-V in C-PCM": 110.1}}, "net_reaction": {"about": "That bond's reaction with the neutral reagent, between separate molecules in the continuum with no explicit water, each at 1 mol/L but for water, which is pure. Against eight measured equilibria, ωB97M-V's net reactions are 28 kJ/mol (109%) too favourable for the four in which HF replaces a borate's OH, and 6 (47%) off on average for the rest.", "smiles": "O + O[Si](O)(CCC(F)(F)F)O[SiH3] >> O[SiH3] + O[Si](O)(O)CCC(F)(F)F", "free_energy_at_25_C_kJ_per_mol": {"ωB97M-V": 7.5, "PBE0-D3(BJ)": 8.1, "r²SCAN-D4": 6.4, "LC-ωPBE-D3(BJ)": 9.8, "CCSD(T)": 9.7, "ωB97M-V in C-PCM": 8.1}, "energy_without_thermal_terms_by_ωB97M-V_kJ_per_mol": 19.7}, "other_saddles_or_held_points": {"about": "These are the structures' own B3LYP-D4 energies, with no thermal terms, above the reactants' complex. None is on the paths above.", "list": [{"between": ["the reactants' complex", "an adduct"], "is_a_saddle": true, "energy_kJ_per_mol": 81.0, "changing_bonds_ang": ["Si–O 2.00", "O–H 1.25", "O–H 1.17", "O–H 1.67"]}, {"between": ["the reactants' complex", "the products' complex"], "is_a_saddle": true, "energy_kJ_per_mol": 89.4, "changing_bonds_ang": ["Si–O 1.95", "O–H 1.20", "O–H 1.51", "O–H 1.21", "O–H 1.04", "O–H 1.06", "O–H 1.44"]}, {"between": ["the products' complex", "an adduct"], "is_a_saddle": true, "energy_kJ_per_mol": 96.6, "changing_bonds_ang": ["Si–O 2.01", "O–H 1.52", "O–H 1.23", "O–H 1.18", "O–H 1.03"]}]}, "starts_in_the_search": 7026, "series": ["Si(OH)₂R–OSiH₃, in which what changes is the group R on the centre", "Si(CH₂CH₂CF₃)(OH)₂–OSiH₃ with each etchant"], "structures_ang": {"the separate cluster": ["O -0.792 2.038 1.823", "Si 0.212 1.144 0.870", "O 1.757 1.158 1.431", "C -0.317 -0.629 0.783", "C 0.558 -1.507 -0.119", "C 0.096 -2.942 -0.183", "F 0.895 -3.696 -0.977", "F 0.086 -3.548 1.030", "F -1.160 -3.069 -0.678", "O 0.158 1.873 -0.585", "Si -0.651 2.326 -1.943", "H -0.888 1.791 2.756", "H 2.221 2.004 1.524", "H -0.327 -1.026 1.813", "H -1.362 -0.640 0.431", "H 0.568 -1.137 -1.156", "H 1.601 -1.532 0.231", "H -1.427 1.180 -2.474", "H -1.574 3.444 -1.630", "H 0.345 2.767 -2.946"], "the reactants' complex": ["O -0.901 0.464 1.074", "Si -0.940 0.300 -0.568", "O 0.527 0.752 -1.185", "C -2.206 1.455 -1.275", "C -3.579 1.573 -0.599", "C -4.391 0.303 -0.577", "F -4.549 -0.246 -1.805", "F -3.837 -0.664 0.198", "F -5.636 0.510 -0.087", "O -1.160 -1.255 -0.968", "Si -1.506 -2.856 -0.881", "O -0.233 -1.723 2.355", "O 2.786 0.708 2.190", "P 2.256 2.108 1.715", "O 2.322 2.131 0.133", "O 0.737 2.228 2.111", "O 3.051 3.201 2.308", "O 4.365 0.723 -1.319", "O 2.190 -1.577 1.085", "O 2.381 -1.093 -1.568", "H -0.706 -0.359 1.620", "H 1.156 0.017 -1.436", "H -2.321 1.215 -2.345", "H -1.743 2.456 -1.248", "H -3.484 1.899 0.447", "H -4.198 2.320 -1.120", "H -2.254 -3.165 0.358", "H -2.326 -3.224 -2.060", "H -0.239 -3.624 -0.901", "H -0.072 -1.581 3.300", "H 0.663 -1.790 1.945", "H 2.514 -0.139 1.705", "H 1.590 1.643 -0.367", "H 0.096 1.548 1.727", "H 5.101 0.441 -0.754", "H 3.816 1.301 -0.750", "H 2.866 -2.222 1.343", "H 2.231 -1.524 0.095", "H 2.436 -1.722 -2.303", "H 3.200 -0.532 -1.592"], "saddle 1": ["O -1.547 0.336 0.377", "Si -0.211 0.156 -0.611", "O 1.047 -0.793 -0.105", "C -0.509 0.285 -2.446", "C 0.790 0.161 -3.252", "C 0.587 0.331 -4.736", "F 0.089 1.548 -5.066", "F 1.749 0.198 -5.422", "F -0.269 -0.581 -5.259", "O 0.474 1.667 -0.204", "Si 0.294 3.233 -0.713", "O -0.004 -3.427 -2.756", "O 0.470 -0.715 3.238", "P 0.311 0.762 3.260", "O 1.352 1.535 2.355", "O -1.124 1.240 2.808", "O 0.547 1.424 4.651", "O -0.682 -2.778 1.811", "O -0.050 0.068 6.764", "O -1.167 -1.943 -0.754", "H -2.195 -0.384 0.347", "H 1.834 -0.305 0.179", "H -0.977 1.266 -2.636", "H -1.235 -0.472 -2.769", "H 1.253 -0.827 -3.113", "H 1.533 0.915 -2.954", "H 0.980 4.096 0.275", "H -1.144 3.591 -0.787", "H 0.908 3.406 -2.050", "H 0.903 -3.693 -2.539", "H 0.095 -2.838 -3.521", "H 0.299 0.864 5.467", "H 1.096 1.613 1.395", "H -1.387 0.907 1.895", "H -1.484 -3.026 2.295", "H -0.309 -2.012 2.309", "H 0.395 -0.796 6.773", "H -0.997 -0.140 6.805", "H -0.986 -2.363 0.124", "H -0.730 -2.509 -1.436"], "intermediate 1": ["O -1.099 -0.099 0.738", "Si 0.271 0.030 -0.244", "O 1.722 -0.630 0.275", "C 0.091 0.561 -2.036", "C -1.360 0.556 -2.534", "C -1.488 0.917 -3.992", "F -1.009 2.154 -4.274", "F -0.823 0.061 -4.807", "F -2.779 0.908 -4.404", "O 0.632 1.599 0.479", "Si 0.204 3.153 0.117", "O 1.194 -2.837 -2.843", "O 0.359 -0.570 4.430", "P 0.110 0.788 3.891", "O 1.281 1.314 2.985", "O -1.219 0.965 3.077", "O -0.023 1.796 5.103", "O -0.356 -3.602 1.077", "O 1.495 -2.312 2.555", "O -0.187 -1.790 -0.822", "H -1.652 -0.888 0.646", "H 2.347 0.033 0.605", "H 0.692 -0.131 -2.647", "H 0.534 1.558 -2.182", "H -1.983 1.276 -1.982", "H -1.822 -0.435 -2.419", "H 0.279 3.942 1.369", "H -1.176 3.204 -0.424", "H 1.133 3.732 -0.884", "H 0.908 -2.434 -3.679", "H 2.142 -2.633 -2.786", "H -0.146 2.731 4.858", "H 1.062 1.460 2.006", "H -1.224 0.540 2.150", "H -1.228 -3.598 1.502", "H 0.266 -3.199 1.741", "H 1.661 -1.712 1.796", "H 1.102 -1.731 3.245", "H -0.260 -2.506 -0.114", "H 0.351 -2.171 -1.572"], "saddle 2": ["O -0.905 0.026 0.235", "Si 0.469 -0.135 -0.759", "O 1.920 -0.848 -0.266", "C 0.321 0.413 -2.554", "C -1.135 0.628 -2.985", "C -1.280 1.079 -4.416", "F -0.657 2.259 -4.662", "F -0.770 0.193 -5.306", "F -2.579 1.258 -4.762", "O 1.036 1.435 -0.070", "Si 0.823 3.012 -0.490", "O 1.781 -2.507 1.973", "O 0.275 -0.773 3.601", "P 0.321 0.675 3.265", "O 1.585 1.086 2.432", "O -0.936 1.200 2.492", "O 0.377 1.504 4.606", "O -0.392 -3.341 0.765", "O -1.906 -2.164 2.569", "O -0.161 -1.830 -1.128", "H -1.546 -0.700 0.200", "H 2.595 -0.195 -0.027", "H 0.777 -0.372 -3.180", "H 0.907 1.326 -2.736", "H -1.632 1.396 -2.373", "H -1.722 -0.297 -2.888", "H 1.039 3.841 0.721", "H -0.547 3.248 -1.009", "H 1.798 3.422 -1.533", "H 1.964 -1.918 1.206", "H 1.332 -1.916 2.619", "H 0.467 2.469 4.505", "H 1.419 1.255 1.436", "H -1.014 0.777 1.559", "H -1.077 -2.952 1.395", "H 0.477 -3.182 1.259", "H -2.276 -2.757 3.241", "H -1.182 -1.671 3.023", "H -0.309 -2.647 -0.146", "H 0.342 -2.296 -1.812"], "intermediate 2": ["O -0.917 0.247 0.259", "Si 0.377 -0.163 -0.781", "O 1.671 -1.173 -0.359", "C 0.379 0.524 -2.536", "C -0.995 1.023 -2.996", "C -1.021 1.462 -4.438", "F -0.160 2.478 -4.697", "F -0.696 0.466 -5.299", "F -2.248 1.902 -4.815", "O 1.277 1.220 0.000", "Si 1.327 2.838 -0.290", "O 1.241 -2.917 1.743", "O 0.216 -1.049 3.559", "P 0.533 0.382 3.292", "O 1.823 0.587 2.428", "O -0.623 1.181 2.603", "O 0.790 1.103 4.672", "O -1.073 -3.211 0.665", "O -2.237 -1.885 2.563", "O -0.589 -1.631 -1.213", "H -1.689 -0.336 0.202", "H 2.467 -0.678 -0.112", "H 0.707 -0.299 -3.192", "H 1.127 1.323 -2.655", "H -1.334 1.887 -2.404", "H -1.761 0.239 -2.898", "H 1.683 3.523 0.977", "H 0.012 3.341 -0.763", "H 2.351 3.168 -1.314", "H 1.527 -2.319 1.012", "H 0.968 -2.297 2.458", "H 1.050 2.040 4.618", "H 1.660 0.858 1.449", "H -0.809 0.857 1.643", "H -0.149 -3.243 1.114", "H -0.920 -2.552 -0.156", "H -1.415 -1.581 3.019", "H -2.709 -2.429 3.212", "H -1.642 -2.723 1.355", "H -0.200 -2.161 -1.924"], "saddle 3": ["O -0.928 0.183 0.259", "Si 0.317 -0.305 -0.783", "O 1.625 -1.260 -0.321", "C 0.381 0.419 -2.514", "C -0.975 0.940 -3.005", "C -0.918 1.525 -4.394", "F -0.095 2.601 -4.475", "F -0.476 0.642 -5.323", "F -2.134 1.947 -4.819", "O 1.284 1.168 0.021", "Si 1.324 2.788 -0.351", "O 1.182 -2.945 1.835", "O 0.257 -1.015 3.605", "P 0.579 0.405 3.259", "O 1.773 0.594 2.314", "O -0.659 1.172 2.641", "O 0.869 1.172 4.619", "O -1.132 -3.256 0.815", "O -2.200 -1.913 2.736", "O -0.641 -1.741 -1.181", "H -1.716 -0.380 0.224", "H 2.427 -0.762 -0.102", "H 0.717 -0.398 -3.174", "H 1.144 1.206 -2.601", "H -1.369 1.735 -2.355", "H -1.727 0.137 -3.033", "H 1.657 3.520 0.892", "H 0.005 3.228 -0.863", "H 2.358 3.056 -1.379", "H 1.483 -2.378 1.087", "H 0.934 -2.295 2.536", "H 1.162 2.094 4.515", "H 1.554 0.899 1.176", "H -0.846 0.860 1.696", "H -0.189 -3.270 1.246", "H -1.004 -2.663 -0.027", "H -1.360 -1.544 3.108", "H -2.729 -1.140 2.486", "H -1.675 -2.718 1.497", "H -0.258 -2.305 -1.869"], "the products' complex": ["O -1.452 -0.635 -0.053", "Si -0.314 -1.063 -1.176", "O 1.195 -0.789 -0.547", "C -0.608 -0.072 -2.711", "C -0.888 1.410 -2.430", "C -1.035 2.240 -3.680", "F 0.079 2.235 -4.451", "F -2.048 1.818 -4.476", "F -1.293 3.539 -3.393", "O 2.074 1.593 0.121", "Si 2.483 2.991 -0.662", "O 1.608 -2.066 1.686", "O 0.066 -0.675 3.114", "P 0.050 0.832 2.917", "O 1.370 1.475 2.619", "O -1.043 1.216 1.827", "O -0.505 1.549 4.234", "O -0.023 -3.963 0.968", "O -1.847 -2.275 2.033", "O -0.397 -2.666 -1.495", "H -1.718 -1.304 0.635", "H 1.510 0.145 -0.374", "H -1.458 -0.522 -3.251", "H 0.278 -0.182 -3.358", "H -0.080 1.877 -1.847", "H -1.817 1.541 -1.856", "H 3.721 3.577 -0.090", "H 1.392 3.994 -0.567", "H 2.704 2.627 -2.079", "H 1.570 -1.561 0.805", "H 1.009 -1.498 2.329", "H -1.352 1.197 4.560", "H 1.822 1.599 1.098", "H -1.158 0.562 1.080", "H 1.091 -2.919 1.501", "H -0.815 -3.593 1.430", "H -1.260 -1.698 2.584", "H -2.692 -2.347 2.502", "H 0.030 -4.903 1.198", "H -0.248 -3.283 -0.743"], "saddle 4": ["O -1.240 -0.261 0.491", "Si 0.003 -0.313 -0.639", "O 1.580 -0.670 -0.169", "C -0.282 0.299 -2.396", "C 1.028 0.636 -3.120", "C 0.823 1.132 -4.529", "F 0.204 0.225 -5.324", "F 0.072 2.259 -4.587", "F 1.999 1.428 -5.138", "O 0.379 1.514 -0.026", "Si -0.302 2.976 -0.427", "O -2.626 -2.403 1.718", "O 0.737 -0.383 3.953", "P 0.328 0.916 3.346", "O 1.244 1.433 2.225", "O -1.156 0.919 2.795", "O 0.288 1.991 4.522", "O -0.324 -3.507 1.071", "O 1.593 -2.249 2.154", "O -0.325 -2.030 -0.950", "H -1.744 -1.080 0.674", "H 2.144 0.097 0.006", "H -0.947 1.177 -2.390", "H -0.821 -0.482 -2.952", "H 1.683 -0.245 -3.196", "H 1.596 1.418 -2.595", "H 0.007 3.922 0.671", "H -1.772 2.847 -0.576", "H 0.272 3.479 -1.696", "H -3.432 -2.864 1.436", "H -2.807 -2.091 2.620", "H 0.072 2.896 4.237", "H 0.824 1.491 1.103", "H -1.243 0.482 1.884", "H -1.198 -3.224 1.473", "H 0.434 -3.067 1.631", "H 1.736 -1.685 1.360", "H 1.286 -1.613 2.850", "H -0.301 -2.958 0.167", "H 0.186 -2.413 -1.679"]}, "run_times": ["search by a learned potential (OrbMol-v2) plus a model of solvation (40 atoms): 1,135 s on 32 vCPUs (AMD EPYC).", "convergence of saddles, with the descents to their ends, by B3LYP-D4 in C-PCM water, in PySCF, 8 runs (40 atoms): 1,569 to 4,210 s each on 16 vCPUs (AMD EPYC, Intel Xeon).", "relaxation of the lowest candidates by B3LYP-D4 in C-PCM water, in PySCF, 6 runs (40 atoms): 166 to 1,563 s each on 16 vCPUs (AMD EPYC, Intel Xeon).", "vibrations by B3LYP-D4 in C-PCM water, in PySCF, 16 runs (40 atoms): 1,182 to 2,031 s each on 32 vCPUs (AMD EPYC, Intel Xeon).", "def2-TZVPD single points in PySCF, in four functionals in SMD water, and in ωB97M-V also in C-PCM and a vacuum, 15 runs (40 atoms): 890 to 1,523 s each on 16 vCPUs (AMD EPYC, Intel Xeon).", "search by a learned potential (OrbMol-v2) plus a model of solvation, 3 runs (17 to 20 atoms): 124 to 636 s each on 16 vCPUs (AMD EPYC, Intel Xeon).", "relaxation of the lowest candidates by B3LYP-D4 in C-PCM water, in PySCF, 3 runs (17 to 20 atoms): 182 to 427 s each on 8 vCPUs (AMD EPYC, Intel Xeon).", "vibrations by B3LYP-D4 in C-PCM water, in PySCF, 3 runs (17 to 20 atoms): 170 to 453 s each on 16 vCPUs (AMD EPYC, Intel Xeon).", "search by a learned potential (OrbMol-v2) plus a model of solvation, 2 runs (3 to 6 atoms): 10 to 18 s each on 4 vCPUs (AMD EPYC).", "relaxation of the lowest candidates by B3LYP-D4 in C-PCM water, in PySCF, 2 runs (3 to 6 atoms): 17 s each on 4 vCPUs (AMD EPYC).", "vibrations by B3LYP-D4 in C-PCM water, in PySCF, 2 runs (3 to 6 atoms): 7 to 21 s each on 4 vCPUs (AMD EPYC).", "def2-TZVPD single points in PySCF, in four functionals in SMD water, and in ωB97M-V also in C-PCM and a vacuum, 5 runs (3 to 20 atoms): 18 to 508 s each on 4 vCPUs (AMD EPYC, Intel Xeon)."]}